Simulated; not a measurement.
{"formula": "CuFeAsO6", "space_group": "C2/c", "property": "relaxed structure and formation energy", "method": {"name": "r²SCAN+U (U = 2.5 eV on Fe)", "program": "dft", "known_error": "On oxides and halides with a U in our tests, it missed measured formation enthalpies by 0.03 eV per atom and volumes by 1% on average. Its competing phases and elements may have used any of our builds. Put on one zero, their energies agreed within 0.13 meV per atom in nine of ten, but about one magnetic run in fifty ended in another state."}, "notes": ["A learned potential took the relaxation's first steps, and DFT finished it. No distortion of lower symmetry was looked for, except any that an order of spins or orbitals brings, so the crystal may be unstable against one.", "The hull is built from a list of measured and predicted phases of these elements, in the same method. Most of those were relaxed by a learned potential and then loosely by DFT, which in a few left the potential's cell as it was.", "The energies of the metals with a U, and of O₂, F₂ and Cl₂, each have a shift that is fitted to measured formation enthalpies.", "A label such as O1 counts that element's sites, in the structure's order.", "The formation energy is relative to fcc Cu, Fe's fitted energy, black As (not its usual form) and O₂'s fitted energy.", "Our list of phases has no other structure of this formula, so none was compared.", "r²SCAN binds monovalent Cu in oxides too weakly against divalent Cu and the metal, by about 0.1 eV for each Cu atom in our test against measurement. So it makes Cu₂O unstable against CuO and Cu, though the real one is stable.", "Its gap is called direct or indirect in the zone of the magnetic cell, which is twice as large as the crystal's primitive cell and folds its bands.", "r²SCAN+U can choose the wrong magnetic order, or give one to a crystal that really has none."], "caution": "Some of these results are doubtful; see the notes after them.", "structure": {"cell": {"a": 4.893, "b": 8.159, "c": 8.883, "beta": 96.01}, "sites": [["Cu", "4a", 0, 0, 0], ["Fe", "4e", 0, 0.3303, 0.25], ["As", "4e", 0, 0.663, 0.25], ["O", "8f", 0.117, 0.4958, 0.1374], ["O", "8f", 0.1599, 0.185, 0.6351], ["O", "8f", 0.1684, 0.172, 0.1348]], "relaxed_in": "r²SCAN+U (U = 2.5 eV on Fe)", "before_relaxation": {"source": "a calculated one from the Alexandria database", "space_group": "P-31c", "cell": {"a": 4.933, "c": 8.728}, "sites": [["Cu", "2b", 0, 0, 0], ["Fe", "2c", "1/3", "2/3", 0.25], ["As", "2d", "2/3", "1/3", 0.25], ["O", "12i", 0.0128, 0.3611, 0.6316]]}}, "values": {"formation_energy_eV_per_atom": -1.086, "energy_above_hull_meV_per_atom": 137, "band_gap_eV": 0.52, "gap_is_direct": false, "least_direct_gap_eV": 0.68, "density_g_per_cm3": 5.47, "volume_Å3_per_atom": 9.8, "magnetic_order": "antiferromagnetic", "kind_of_order_is_decided_in_this_method": false, "net_moment_μB_per_formula_unit": 0.0, "dimensions_of_bonding": 3, "is_polar": false, "nearest_neighbours_Å": {"Fe–O": 1.81, "As–O": 1.82, "Cu–O": 1.97}, "neighbours": {"Cu": "6 O (2 at 1.97, 2 at 2.03 and 2 at 2.34 Å) [CuO₆ octahedron, uneven bonds, angles 87 to 93°]", "Fe": "6 O (2 at 1.81, 2 at 1.86 and 2 at 1.89 Å) [FeO₆ octahedron, angles 81 to 94°]", "As": "6 O (2 at 1.82 and 4 at 1.83 Å) [AsO₆ octahedron, angles 83 to 95°]", "O1": "1 Fe at 1.81 Å, 1 As at 1.82 Å (Fe–O–As 97°) and 1 Cu at 2.34 Å", "O2": "1 As at 1.83 Å, 1 Fe at 1.86 Å and 1 Cu at 2.03 Å", "O3": "1 As at 1.83 Å, 1 Fe at 1.89 Å and 1 Cu at 1.97 Å"}, "shortest_distances_of_other_pairs_Å": {"Cu–Fe": 3.42}, "lowest_mixture_of_other_formulas": [{"formula": "FeAsO4", "space_group": "Pbcn", "share_of_atoms": 0.667, "formation_energy_eV_per_atom": -1.542, "structure_is_from": "our own calculations"}, {"formula": "Cu3O4", "space_group": "P2_1/c", "share_of_atoms": 0.259, "formation_energy_eV_per_atom": -0.753, "structure_is_by_analogy": true}, {"formula": "O2", "share_of_atoms": 0.074}], "energy_above_that_mixture_meV_per_atom": 137}, "notes_on_the_results": {"notes": ["The crystal's relaxation began in space group P-31c with 18 atoms in the primitive cell, and didn't keep that symmetry.", "Through its 6 O, Cu shares corners with 6 Fe and 6 As. Through its 6 O, Fe shares edges with 3 As, and corners with 6 Cu. Through its 6 O, As shares edges with 3 Fe, and corners with 6 Cu.", "The FeAsO₄ in the mixture lies 3 meV per atom below a measured form, which is in space group P2_1/c (COD 1544550).", "The magnetic order is undecided, since the order that was lowest in rougher runs has no final run on this structure.", "The pattern of the opposed spins is in doubt, since the order that was lowest in rougher runs seems to lack a change of structure by which the ground state gained.", "Occupations of the d shells' natural orbitals, out of 1 for each spin, with U = 2.5 eV on Fe: Fe, majority 0.99 × 3, 0.70, 0.68 and minority 0.42, 0.41, 0.25, 0.22, 0.20.", "The crystal has moments on Cu, which has no U, and in our tests on such compounds the gap in r²SCAN+U was typically a third of HSE06's."]}, "run_times": {"relaxation_and_ground_state": ["The learned potential PET-OMat, first guess at the structure, which DFT may not use (18 atoms): 13 s on 4 vCPUs (AMD EPYC).", "r²SCAN+U single point, 13 runs (18 atoms): from 14 s to 66 s (both of those: 75 k-points, spin-polarised) on 4 vCPUs (AMD EPYC), summing to 6.8 min.", "r²SCAN+U single point, 34 runs (spin-polarised): from 8 s (18 atoms, 196 k-points, light settings) to 66 s (36 atoms, 108 k-points) on 16 vCPUs (AMD EPYC), summing to 15 min.", "r²SCAN+U search for the lowest filling of the orbitals, 2 runs (spin-polarised, light settings): 89 s (36 atoms, 12 k-points) and 3.0 min (18 atoms, 18 k-points) on 4 vCPUs (AMD EPYC).", "r²SCAN+U relaxation, 9 runs (spin-polarised): from 19 s (18 atoms, 108 k-points, 2 steps) to 1.9 min (36 atoms, 108 k-points, 9 steps) on 16 vCPUs (AMD EPYC), summing to 7.0 min.", "r²SCAN+U single point with band energies, 3 runs (36 atoms, 108 k-points, spin-polarised): from 35 s (bands at 30 k-points) to 93 s (bands at 145 k-points) on 16 vCPUs (AMD EPYC), summing to 2.8 min.", "Together these used 7.3 vCPU-hours."]}}